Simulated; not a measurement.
{"formula": "ScPt5", "space_group": "P-62m", "property": "electric field gradients and quadrupole couplings", "method": {"name": "r²SCAN", "program": "dft", "known_error": "In our tests on 74 crystals, 83 quadrupole couplings of various elements lay typically 10% from the measured ones, and within 25% four times in five, though small ones can be far off."}, "notes": ["Spin–orbit coupling is left out, which can move the gradients at and beside Pt. In our tests it moved some heavy elements' by next to nothing, and Bi's in Bi₂Se₃ by over half."], "caution": "Some of these results are doubtful; see the notes after them.", "values": {"sites": null}, "structure": {"cell": {"a": 4.899, "c": 4.562}, "sites": [["Sc", "1a", 0, 0, 0], ["Pt", "2c", "1/3", "2/3", 0], ["Pt", "3g", 0.3466, 0, 0.5]], "relaxed_in": "r²SCAN", "starting_structure": "a calculated one from the Alexandria database"}, "ground_state": {"method": "r²SCAN", "program": "dft", "energy_above_hull_meV_per_atom": 95, "magnetic_order": "none"}, "notes_on_the_results": {"notes": ["The gradients are for atoms at rest. Vzz is the tensor's principal value of largest size, in 10²¹ V/m², and η its asymmetry. A site's number counts its element's sites in the structure's order. None is given as a value, since a gradient at Pt didn't settle.", "At Pt1, Vzz = −6.02 along c and η = 0.", "The gradient at Pt2 didn't settle, since its Vzz of about −0.52 changes by 0.17 on a coarser mesh of k-points.", "By Löwdin's projections, Pt1's d orbitals hold 9.07 electrons, and dxy + dx²−y² − (dxz + dyz)/2 − dz² is +0.10, with z along the axis of Vzz. These counts move charge from anions to cations, so they compare only between sites with like neighbours, and to about 0.03 electron. A positive imbalance makes Vzz more positive, but uneven p orbitals, which aren't counted, often outweigh it.", "Vzz at other sites: Sc +0.42.", "At another element's site that isn't called unsure, a coarser mesh of k-points may change the gradient by up to a quarter, or by 0.04 × 10²¹ V/m² where it is small.", "The remaining notes are on the crystal's structure and ground state.", "Another structure of this formula, one from Alexandria in space group Cmmm, lies 89 meV per atom below the crystal."]}, "run_times": {"this_property": ["r²SCAN single point with electric field gradients, 2 runs (6 atoms, 800 eV cutoff): 1.8 min (2,366 k-points) and 3.3 min (5,202 k-points) on 4 vCPUs (Intel Xeon).", "r²SCAN single point (6 atoms, 1,100 k-points): 40 s on 4 vCPUs (Intel Xeon).", "Together these used 23 vCPU-minutes."]}}